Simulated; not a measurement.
{"formula": "Th3Bi4", "space_group": "I-43d", "property": "relaxed structure and formation energy", "method": {"name": "r²SCAN+rVV10", "program": "our DFT code", "known_error": "On compounds with a large volume per atom in our tests, it missed measured formation enthalpies by 0.06 eV per atom and volumes by 1.7% on average. Its competing phases and elements may have used one too. Put on one zero, their energies agreed within 0.13 meV per atom in nine of ten, but about one magnetic run in fifty ended in another state."}, "notes": ["A learned potential took the relaxation's first steps, and DFT finished it. No distortion of lower symmetry was looked for, except any that an order of spins or orbitals brings, so the crystal may be unstable against one.", "The values with spin–orbit coupling rest on a further run, with no atom moved. All the others leave it out. In our tests on ThN and ThTe, the coupling raised the formation energy by 0.01 eV per atom in our DFT code, but by 0.06 and 0.03 in VASP.", "The hull is built from a list of measured and predicted phases of these elements, in the same method. Most of those were relaxed by a learned potential and then loosely by DFT, which in a few left the potential's cell as it was.", "In our tests the cohesive energies of Th to Cm missed by up to 1 eV per atom.", "Without spin–orbit coupling, which lowers free atoms of Tl, Pb, Bi and Po, the cohesive energy is too high.", "The formation energy is relative to fcc Th and rhombohedral Bi.", "Our list of phases has no other structure of this formula, so none was compared.", "Thorium has no stable isotope, so this crystal is radioactive.", "Without spin–orbit coupling, the gap in r²SCAN+rVV10 of a compound of Pb, Bi or Po can be far wider than the real one, as it is in PbTe and Bi₂Te₃.", "With spin–orbit coupling a gap in r²SCAN+rVV10 is usually too narrow, so it needn't be nearer the real one than the gap without."], "caution": "Some of these results are doubtful; see the notes after them.", "structure": {"cell": {"a": 9.616}, "sites": [["Th", "12a", 0.375, 0, 0.25], ["Bi", "16c", 0.0791, 0.0791, 0.0791]], "relaxed_in": "r²SCAN+rVV10", "before_relaxation": {"source": "a calculated one from the Materials Project", "space_group": "I-43d", "cell": {"a": 9.671}, "sites": [["Th", "12a", 0.375, 0, 0.25], ["Bi", "16c", 0.0788, 0.0788, 0.0788]]}}, "values": {"formation_energy_eV_per_atom": -0.817, "energy_above_hull_meV_per_atom": 0, "cohesive_energy_eV_per_atom": 4.99, "band_gap_eV": 0.29, "gap_is_direct": false, "least_direct_gap_eV": 0.48, "density_g_per_cm3": 11.45, "volume_Å3_per_atom": 31.75, "magnetic_order": "none", "formation_energy_with_spin_orbit_eV_per_atom": -0.803, "band_gap_with_spin_orbit_eV": 0.0, "dimensions_of_bonding": 3, "is_polar": false, "nearest_neighbours_Å": {"Th–Bi": 3.28}, "neighbours": {"Th": "8 Bi (4 at 3.28 and 4 at 3.37 Å)", "Bi": "6 Th (3 at 3.28 and 3 at 3.37 Å) and 3 Bi at 3.62 Å"}, "lowest_mixture_of_other_formulas": [{"formula": "ThBi", "space_group": "Fm-3m", "share_of_atoms": 0.571, "formation_energy_eV_per_atom": -0.74, "structure_is_by_analogy": true}, {"formula": "ThBi2", "space_group": "P4/nmm", "share_of_atoms": 0.429, "formation_energy_eV_per_atom": -0.69, "structure_is_from": "the Materials Project"}], "energy_above_that_mixture_meV_per_atom": -98}, "notes_on_the_results": {"notes": ["With a gap as narrow as this crystal's, r²SCAN+rVV10 can put the wrong valley lowest, as it does in Ge.", "The relaxed crystal is itself among the listed phases, one from the Materials Project, and the Materials Project or the COD lists a sample in its space group.", "No moments survive from a start with parallel spins.", "The band gap is indirect, from a point near k = (0.4, 0, 0) to Γ. At their nearest, the two edges' k-points lie 0.26 Å⁻¹ apart. The least direct gap lies at Γ. Here k is in the reciprocal axes of the conventional cell.", "With spin–orbit coupling any gap is at most 0.04 eV."]}, "run_times": {"relaxation_and_ground_state": ["Our DFT code, r²SCAN+rVV10 single point, 6 runs (14 atoms): from 11 s (3×3×3 k-mesh, light settings) to 32 s (3×3×3 k-mesh, spin-polarised) on 4 vCPUs (AMD EPYC), summing to 2.2 min.", "Our DFT code, r²SCAN+rVV10 relaxation (14 atoms, 4×4×4 k-mesh, 3 steps): 8 s on 16 vCPUs (AMD EPYC).", "Our DFT code, r²SCAN+rVV10 single point with band energies, 3 runs (14 atoms, 4×4×4 k-mesh): from 19 s to 24 s (both of those: bands at 33 k-points) on 16 vCPUs (AMD EPYC), summing to 62 s.", "Our DFT code, r²SCAN+rVV10+SOC single point with band energies (14 atoms, 3×3×3 k-mesh, bands at 10 k-points): 34 s on 16 vCPUs (AMD EPYC).", "Together these used 37 vCPU-minutes."]}}